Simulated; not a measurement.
{"formula": "TaNi3", "space_group": "P2_1/m", "property": "relaxed structure and ground state", "method": {"name": "revPBE", "program": "dft", "in_general": "The crystal is relaxed with density functional theory in a plane-wave PAW code, using revPBE, a GGA functional, with spin. DFT starts from a learned potential's guess (PET-MAD or PET-OMat) where that lies near the starting structure, and from the starting structure too where the guess goes far. A few collinear magnetic orders are tried wherever a moment survives, and the relaxation keeps the starting symmetry unless such an order lowers it. All this is at 0 K, for perfectly ordered crystals, without zero-point energy, spin–orbit coupling, a Hubbard U or long-range dispersion forces."}, "structure": {"cell": {"a": 4.571, "b": 5.155, "c": 8.7, "beta": 100.82}, "sites": [["Ta", "2e", 0.1124, 0.25, 0.378], ["Ta", "2e", 0.2897, 0.25, 0.8726], ["Ni", "2e", 0.7014, 0.25, 0.1266], ["Ni", "2e", 0.8683, 0.25, 0.624], ["Ni", "4f", 0.2054, 0.0012, 0.1233], ["Ni", "4f", 0.3855, 0.5023, 0.6266]], "relaxed_in": "revPBE", "starting_structure": "a calculated one from the Materials Project", "before_relaxation": {"space_group": "P2_1/m", "cell": {"a": 4.5, "b": 5.078, "c": 8.564, "beta": 100.88}, "sites": [["Ta", "2e", 0.1125, 0.25, 0.3782], ["Ta", "2e", 0.2895, 0.25, 0.8725], ["Ni", "2e", 0.7021, 0.25, 0.1266], ["Ni", "2e", 0.8658, 0.25, 0.6238], ["Ni", "4f", 0.2058, 0.0013, 0.1232], ["Ni", "4f", 0.3859, 0.5026, 0.6267]]}}, "values": {"volume_Å3_per_atom": 12.58, "density_g_per_cm3": 11.78, "formation_energy_eV_per_atom": -0.355, "band_gap_eV": 0.0, "magnetic_order": "none"}, "notes_on_the_results": {"notes": ["Relaxed TaNi₃: space group P2_1/m, 16 atoms in the primitive cell, 12.58 Å³ per atom, 11.78 g/cm³", "Neighbours: Ta1 has 12 Ni at 2.58 to 2.66 Å [anticuboctahedron]. Ta2 has 12 Ni at 2.58 to 2.64 Å [cuboctahedron]. Ni1 has 4 Ta (2 at 2.58, 1 at 2.60 and 1 at 2.62 Å) and 8 Ni at 2.59 to 2.64 Å [cuboctahedron]. Ni2 has 8 Ni at 2.57 to 2.69 Å and 4 Ta (2 at 2.58, 1 at 2.59 and 1 at 2.61 Å) [anticuboctahedron]. Ni3 has 8 Ni at 2.56 to 2.64 Å and 4 Ta at 2.61 to 2.66 Å [cuboctahedron]. Ni4 has 8 Ni at 2.55 to 2.69 Å and 4 Ta (1 at 2.60, 1 at 2.61 and 2 at 2.63 Å) [anticuboctahedron]. The shortest Ta–Ta distance is 3.61 Å.", "Formation energy: −0.355 eV per atom, from bcc Ta (space group Im-3m) and ferromagnetic fcc Ni (space group Fm-3m).", "Magnetism: no moments. No lower state came from starting with parallel spins.", "Band gap (revPBE): none, so it is a metal. The density of states at the Fermi level, averaged over about 0.1 eV, is 0.50 per eV per atom."]}, "run_times": {"this_calculation": ["revPBE single point, 2 runs (16 atoms): 10 s (168 k-points, light settings) and 14 s (48 k-points, spin-polarised) on 4 vCPUs (AMD EPYC).", "revPBE single point, 3 runs (16 atoms): from 8 s (168 k-points, spin-polarised, light settings) to 24 s (440 k-points) on 16 vCPUs, summing to 41 s.", "revPBE relaxation (16 atoms, 192 k-points, 6 steps): 12 s on 16 vCPUs (AMD EPYC).", "revPBE single point with band energies (16 atoms, 224 k-points, bands at 326 k-points): 35 s on 16 vCPUs (AMD EPYC).", "Together these used 25 vCPU-minutes."]}}